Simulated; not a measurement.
{"formula": "HfNi15Al4", "space_group": "P4/mmm", "property": "electric field gradients and quadrupole couplings", "method": {"name": "r²SCAN", "program": "our DFT code", "known_error": "In our tests on 74 crystals, none a known magnet or with a U, 83 quadrupole couplings lay typically 10% from the measured ones, but small ones can be far off, and in four salts with nearly degenerate d orbitals Fe's Mössbauer splittings were mostly 1.6 to 3 times too large."}, "notes": ["The gradients are for atoms at rest. Vzz is the tensor's principal value of largest size. A coupling is the size of eQVzz/h, for the isotope's tabulated quadrupole moment Q (Stone, IAEA, INDC(NDS)-0833, 2021). A site's number counts its element's sites in the structure's order.", "Spin–orbit coupling is left out, which can move the gradients at and beside Hf. In our tests it moved some heavy elements' by next to nothing, and Bi's in Bi₂Se₃ by over half.", "The gradients are those of the magnetic state, whose order, uneven filling of the orbitals or slight distortion can give a site a gradient or an asymmetry that the structure's symmetry forbids. Where it makes a site's atoms differ, the largest is given. An NQR line leaves out the hyperfine field of that order, which would split it.", "The remaining notes are on the crystal's structure and ground state.", "r²SCAN can give a metal moments that are too large, or that the real one lacks, and can choose the wrong order."], "caution": "Some of these results are doubtful; see the notes after them.", "structure": {"cell": {"a": 3.576, "c": 17.65}, "sites": [["Hf", "1a", 0, 0, 0], ["Ni", "1c", 0.5, 0.5, 0], ["Ni", "2e", 0, 0.5, 0.5], ["Ni", "2h", 0.5, 0.5, 0.2056], ["Ni", "2h", 0.5, 0.5, 0.4016], ["Ni", "4i", 0, 0.5, 0.1081], ["Ni", "4i", 0, 0.5, 0.3035], ["Al", "2g", 0, 0, 0.2061], ["Al", "2g", 0, 0, 0.4018]], "relaxed_in": "r²SCAN", "starting_structure": "a calculated one from the Alexandria database"}, "values": {"sites": {"Hf": {"Vzz_1e21_V_per_m2": 1.25, "asymmetry": 0.0, "isotope": "177Hf", "quadrupole_coupling_size_MHz": 102, "highest_NQR_line_MHz": 21.8}, "Ni1": {"Vzz_1e21_V_per_m2": -5.04, "asymmetry": 0.0, "isotope": "61Ni", "quadrupole_coupling_size_MHz": 19.7, "highest_NQR_line_MHz": 9.87}, "Ni2": {"Vzz_1e21_V_per_m2": -1.51, "asymmetry": 0.67, "isotope": "61Ni", "quadrupole_coupling_size_MHz": 5.91, "highest_NQR_line_MHz": 3.16}, "Ni3": {"Vzz_1e21_V_per_m2": -1.06, "asymmetry": 0.0, "isotope": "61Ni", "quadrupole_coupling_size_MHz": 4.15, "highest_NQR_line_MHz": 2.08}, "Ni4": {"Vzz_1e21_V_per_m2": -1.28, "asymmetry": 0.0, "isotope": "61Ni", "quadrupole_coupling_size_MHz": 5.0, "highest_NQR_line_MHz": 2.5}, "Ni5": {"Vzz_1e21_V_per_m2": -2.11, "asymmetry": 0.31, "isotope": "61Ni", "quadrupole_coupling_size_MHz": 8.28, "highest_NQR_line_MHz": 4.21}, "Ni6": {"Vzz_1e21_V_per_m2": -1.69, "asymmetry": 0.32, "isotope": "61Ni", "quadrupole_coupling_size_MHz": 6.64, "highest_NQR_line_MHz": 3.38}, "Al1": {"Vzz_1e21_V_per_m2": -0.05, "asymmetry": 0.0, "Vzz_axis": "along c", "isotope": "27Al", "quadrupole_coupling_size_MHz": 0.19, "highest_NQR_line_MHz": 0.057}, "Al2": {"Vzz_1e21_V_per_m2": 0.05, "asymmetry": 0.0, "Vzz_axis": "along c", "isotope": "27Al", "quadrupole_coupling_size_MHz": 0.185, "highest_NQR_line_MHz": 0.056}}}, "ground_state": {"method": "r²SCAN", "program": "our DFT code", "energy_above_hull_meV_per_atom": 7, "magnetic_order": "ferromagnetic", "kind_of_order_is_decided_in_this_method": false}, "notes_on_the_results": {"notes": ["By Löwdin's projections, Al1's p orbital along the axis of Vzz holds 0.86 electrons, and the two across it 0.85 each on average; Al2's p orbital along the axis of Vzz holds 0.83 electrons, and the two across it 0.85 each on average. These counts move charge from anions to cations, so they compare only between sites with like neighbours, and to about 0.03 electron. In our tests an imbalance of under 0.2 electron followed the gradient poorly.", "The gradient at Ni1, Ni2, Ni3, Ni4, Ni5 and Ni6 is less sure than the known error says. In our repeats of gradients over 0.3 × 10²¹ V/m² that passed our other checks, our DFT code's and VASP's sizes differed by over a quarter at 17 of 48 sites of Ni and 12 of 44 of Ir, against 4% of all others.", "At Hf, Ni1, Ni2, Ni3, Ni4, Ni5 and Ni6, a coarser mesh of k-points may change the gradient by up to a quarter, or by 0.04 × 10²¹ V/m² where it is small.", "The remaining notes are on the crystal's structure and ground state.", "The magnetic order is undecided, since the lowest states are too close to rank with confidence."]}, "run_times": {"this_property": ["Our DFT code, r²SCAN single point with electric field gradients, 2 runs (20 atoms, spin-polarised): 82 s (392 k-points) and 2.0 min (900 k-points) on 16 vCPUs (AMD EPYC).", "Our DFT code, r²SCAN single point (20 atoms, 968 k-points, spin-polarised): 2.5 min on 16 vCPUs (AMD EPYC).", "Together these used 94 vCPU-minutes."]}}